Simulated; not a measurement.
{"formula": "La3Al11", "space_group": "Immm", "property": "Seebeck coefficient against doping and temperature", "of": {"carriers": "holes"}, "method": {"name": "Boltzmann equation at a constant relaxation time, on r²SCAN's bands with spin–orbit coupling", "program": "The DFT code and BoltzTraP2 26.3.1", "known_error": "In our tests on six undoped semimetals at 300 K, it had the wrong sign in four, and missed the measured coefficients by 9 to 177 μV/K. In later tests with the DFT code on ScAs and WSi₂, whose bands overlap by over 1 eV, it had the right signs, and missed their small coefficients by up to 7 μV/K. Our only test on a doped crystal whose bands overlap by over 0.1 eV in r²SCAN was Cu₃SbSe₄, which is really a semiconductor, and there it missed measured coefficients by up to 340 μV/K."}, "notes": ["Each mass is that of one parabolic band with as many holes and the same conductivity or Seebeck coefficient. Those are of the holes alone, and count the undoped crystal's own among them.", "The values without an axis are for grains of all orientations side by side.", "While one sign of carrier conducts, the coefficient depends on how the relaxation time changes with energy, and not on its length. The second set of values has scattering in proportion to the density of states, which in doped crystals missed measurements by more, nearly always falling short, and sometimes had the wrong sign. Among undoped semimetals it had the measured sign in CoSi, NbP, NbAs, TaAs and ScAs, but on r²SCAN's bands not in Fe₂VAl.", "Doping only moves the Fermi level in the static crystal's bands, which is crude at 10²¹ per cm³. Phonon drag and polarons are left out, and whether the crystal can be so doped or so heated isn't calculated."], "caution": "Some of these results are doubtful; see the notes after them.", "values": {"seebeck_coefficient_microvolt_per_K": null}, "structure": {"cell": {"a": 4.435, "b": 10.064, "c": 13.168}, "sites": [["La", "2a", 0, 0, 0], ["La", "4i", 0, 0, 0.3166], ["Al", "2d", 0.5, 0, 0.5], ["Al", "4h", 0, 0.2165, 0.5], ["Al", "8l", 0, 0.2742, 0.1358], ["Al", "8l", 0, 0.3663, 0.3337]], "relaxed_in": "r²SCAN", "starting_structure": "a calculated one from the Materials Project"}, "ground_state": {"method": "r²SCAN", "program": "dft", "energy_above_hull_meV_per_atom": 0, "magnetic_order": "none"}, "notes_on_the_results": {"notes": ["The interpolation misses further points by about 39 meV, which is more than our check allows. So the figures are only a guide, and aren't counted as this crystal's values.", "The undoped crystal's own electrons and holes change the coefficient by 10 μV/K or more up to 10²¹ per cm³ at 300 K, up to 10²¹ at 600 K and up to 10²¹ at 900 K, and the second set's often at heavier doping and lower temperature too. Those values, of which some even have their sign reversed, hang on the overlap, and on giving electrons and holes the same relaxation time. r²SCAN can close a real gap.", "The bands have an overlap of 1.13 eV, against an overlap of 0.94 eV without spin–orbit coupling. A narrow gap or an overlap can change much with the method, and these results with it. r²SCAN puts empty f bands too low and filled ones too high, so these results would be unreliable if the narrow f bands of La lay near a band edge, which this calculation doesn't tell.", "Within 0.3 eV of their top, the valence bands have maxima at a point near k = (0.23, 0.13, 1) (4 valleys). Here k is in the reciprocal axes of the conventional cell. Valleys with a barrier of under 15 meV between them count as one.", "BoltzTraP2 interpolated the bands from 720 k-points that symmetry leaves distinct, and misses further points in and around the overlap by about 39 meV.", "If the real crystal has a gap, even HSE06 may leave it too narrow or closed, since the structure was relaxed without one, which can move the bonds that set it.", "The undoped values hang on the overlap, and the coefficient above all on the assumption that electrons and holes have the same relaxation time. At 600 and 900 K the two sets disagree even in its sign, so the bands alone don't settle it.", "The highest power factor is sought among the dopings of 10¹⁷ to 10²¹ per cm³ that give the coefficient the carriers' own sign, and leave the Fermi level within 0.5 eV of the overlap. At 600 and 900 K there is no such doping. At 300 K its coefficient is under 100 μV/K in size, so the carriers' own conduction of heat would leave a poor thermoelectric."]}, "run_times": {"this_property": ["r²SCAN+SOC single point with band energies, 4 runs (14 atoms, 192 k-points): from 28 s (bands at 30 k-points) to 92 s (bands at 265 k-points) on 16 vCPUs (AMD EPYC), summing to 4.6 min.", "BoltzTraP2, band interpolation and Boltzmann transport (14 atoms, 21 bands, 720 irreducible k-points): 15 s on 4 vCPUs (AMD EPYC).", "BoltzTraP2, band interpolation and search for valleys (14 atoms, 21 bands, 720 irreducible k-points): 10 s on 4 vCPUs (AMD EPYC).", "Together these used 75 vCPU-minutes."]}}